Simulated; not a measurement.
{"formula": "Sc4PSe2S", "space_group": "P2/m", "property": "surface energy and work function", "of": {"face": "(0 0 1)", "termination": "half a plane of Se, with 2 Sc at 1.73 Å beneath it as cut"}, "method": {"name": "r²SCAN on a slab", "program": "dft", "known_error": "In our r²SCAN tests, work functions were 0.2 eV too low on average and up to 0.7 (37 faces of 16 crystals), and five elements' mean surface energies within 21% of measurement; compounds' are untested."}, "notes": ["The surface stress is rough: in our test on one face of a metal, it went from 0.8 to 1.9 N/m with the mesh and the thickness.", "The cut leaves half of one plane on each side, and a face that ends in a whole plane can have very different values.", "The cut breaks 24.3 Sc–Se (2.76 to 2.81 Å) bonds per nm², for the two new faces together.", "The slab is bare and stoichiometric. A learned potential (PET-OMat) chose its cut and starting positions, from which r²SCAN relaxed it. A reconstruction may have been missed, and no other thickness was tried."], "values": {"surface_energy_J_per_m2": 1.15, "work_function_eV": 4.65, "tensile_surface_stress_averaged_over_directions_N_per_m": 1.1, "outer_atoms_move_out_from_slab_middle_A": {"Se": -0.04}}, "structure": {"cell": {"a": 6.537, "b": 3.772, "c": 6.634, "beta": 109.18}, "sites": [["Sc", "2m", 0.2538, 0, 0.7759], ["Sc", "2n", 0.237, 0.5, 0.2243], ["P", "1a", 0, 0, 0], ["Se", "1f", 0, 0.5, 0.5], ["Se", "1g", 0.5, 0, 0.5], ["S", "1e", 0.5, 0.5, 0]], "relaxed_in": "r²SCAN", "starting_structure": "a calculated one from the Alexandria database", "slab": {"atoms": 32, "thickness_A": 12.5, "surface_cell": {"a": 6.54, "b": 7.54, "gamma": 90.0}}}, "ground_state": {"method": "r²SCAN", "program": "dft", "energy_above_hull_meV_per_atom": 16, "magnetic_order": "none"}, "run_times": {"this_property": ["The learned potential PET-OMat, first guess at the structure, which DFT may not use (8 atoms): 12 s on 4 vCPUs (AMD EPYC).", "The learned potential PET-OMat, screening and relaxations of candidate slabs, 3 runs (at most 112 atoms): from 37 s (1 face) to 2.9 min (13 faces) on 16 vCPUs, summing to 4.2 min.", "r²SCAN relaxation in a fixed cell, 3 runs (cell with vacuum): from 27 s (24 atoms, 50 k-points, 5 steps) to 58 s (32 atoms, 25 k-points, 5 steps) on 16 vCPUs, summing to 2.2 min.", "r²SCAN single point, 6 runs: from 12 s (8 atoms, 1,560 k-points) to 1.7 min (32 atoms, 64 k-points, cell with vacuum) on 16 vCPUs, summing to 6.2 min.", "Together these used 3.4 vCPU-hours.", "These runs were for 3 cuts of its faces together."]}}